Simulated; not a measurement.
{"formula": "Na8Bi2Se", "space_group": "Immm", "property": "electric field gradients and quadrupole couplings", "method": {"name": "r²SCAN+rVV10", "program": "dft", "known_error": "In our tests on 74 crystals, 83 quadrupole couplings of various elements lay typically 10% from the measured ones, and within 25% four times in five, though small ones can be far off."}, "notes": ["The gradients are for atoms at rest. Vzz is the tensor's principal value of largest size. A coupling is the size of eQVzz/h, for the isotope's tabulated quadrupole moment Q (Stone, IAEA, INDC(NDS)-0833, 2021, and for Bi arXiv:2503.19488). A site's number counts its element's sites in the structure's order. The gradients are calculated with harder PAW data than usual, which can change the gradients at elements other than Bi by about a tenth.", "Spin–orbit coupling is left out, which can move the gradients at and beside Bi. In our tests it moved some heavy elements' by next to nothing, and Bi's in Bi₂Se₃ by over half.", "The remaining notes are on the crystal's structure and ground state.", "Without spin–orbit coupling, the gap in r²SCAN+rVV10 of a compound of Pb, Bi or Po can be far wider than the real one, as it is in PbTe and Bi₂Te₃.", "With spin–orbit coupling a gap in r²SCAN+rVV10 is usually too narrow, so it needn't be nearer the real one than the gap without."], "structure": {"cell": {"a": 5.337, "b": 6.979, "c": 16.182}, "sites": [["Na", "4g", 0, 0.2559, 0], ["Na", "4i", 0, 0, 0.2007], ["Na", "8l", 0, 0.2453, 0.3611], ["Bi", "4j", 0.5, 0, 0.3251], ["Se", "2b", 0, 0.5, 0.5]], "relaxed_in": "r²SCAN+rVV10", "starting_structure": "a calculated one from the Alexandria database"}, "values": {"sites": {"Na1": {"Vzz_1e21_V_per_m2": -0.71, "asymmetry": 0.13, "isotope": "23Na", "quadrupole_coupling_size_MHz": 1.78, "highest_NQR_line_MHz": 0.895}, "Na2": {"Vzz_1e21_V_per_m2": 0.74, "asymmetry": 0.33, "isotope": "23Na", "quadrupole_coupling_size_MHz": 1.86, "highest_NQR_line_MHz": 0.944}, "Na3": {"Vzz_1e21_V_per_m2": 0.76, "asymmetry": 0.29, "isotope": "23Na", "quadrupole_coupling_size_MHz": 1.9, "highest_NQR_line_MHz": 0.964}, "Bi": {"Vzz_1e21_V_per_m2": -14.0, "asymmetry": 0.06, "Vzz_axis": "along a", "isotope": "209Bi", "quadrupole_coupling_size_MHz": 142, "highest_NQR_line_MHz": 23.7}, "Se": {"Vzz_1e21_V_per_m2": 6.03, "asymmetry": 0.42}}}, "ground_state": {"method": "r²SCAN+rVV10", "program": "dft", "energy_above_hull_meV_per_atom": 31, "magnetic_order": "none"}, "notes_on_the_results": {"notes": ["By Löwdin's projections, Bi's p orbital along the axis of Vzz holds 1.60 electrons, and the two across it 1.57 each on average. These counts move charge from anions to cations, so they compare only between sites with like neighbours, and to about 0.03 electron. In our tests an imbalance of under 0.2 electron followed the gradient poorly."]}, "run_times": {"this_property": ["r²SCAN+rVV10 single point with electric field gradients (11 atoms, 144 k-points, 800 eV cutoff): 1.7 min on 4 vCPUs (Intel Xeon).", "r²SCAN+rVV10 single point (11 atoms, 144 k-points): 27 s on 4 vCPUs (Intel Xeon).", "Together these used 8.7 vCPU-minutes."]}}